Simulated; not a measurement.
{"formula": "U2AsN2", "space_group": "P-3m1", "property": "phonon-limited electrical resistivity", "method": {"name": "An attempt at harmonic phonons and their coupling to each spin's electrons by linear response in PBEsol, without spin–orbit coupling, and then at the Boltzmann equation with the spins held as they came out, whose result our own script scales to the converged plasma energies", "program": "dft"}, "notes": ["Magnons and disorder of the spins are left out. They add to the resistivity and mix the two spins' currents, the more so the nearer the ordering temperature is, which isn't calculated here. PBEsol treats the f electrons of U as ordinary band electrons, which is wrong where they are nearly localised. Spin–orbit coupling, which mixes the spins, is left out too, and may matter with U.", "These numbers are for spins that are held in order, which can itself make directions differ. If the real crystal orders only below 300 K, or not at all, then at 300 K its current isn't polarised, and any disordered moments may scatter more than the phonons do.", "It's in PBEsol since we don't run r²SCAN's linear response on magnets.", "The remaining notes are on the crystal's structure and ground state.", "A partly filled 5f shell has several states in r²SCAN, and a calculation can end in one that is up to 0.1 eV per atom above the lowest, with another gap and another ranking of the magnetic orders. In our tests, r²SCAN's volumes for metals with moments on uranium ran from 4% too small to 7% too large. In our tests against measurement, r²SCAN bound U₂N₃ too strongly, by 0.12 to 0.15 eV per atom, though it had UN's formation energy right.", "DFT can miss strong correlation in the 5f bands of uranium, so the real states at the Fermi level may be quite different.", "r²SCAN can give a metal moments that are too large, or that the real one lacks, and can choose the wrong order."], "caution": "Some of these results are doubtful; see the notes after them.", "values": {"resistivity_300K_microohm_cm": null}, "structure": {"cell": {"a": 3.84, "c": 6.803}, "sites": [["U", "2d", "1/3", "2/3", 0.2915], ["As", "1a", 0, 0, 0], ["N", "2d", "1/3", "2/3", 0.6265]], "relaxed_in": "r²SCAN", "starting_structure": "a calculated one from the Materials Project"}, "ground_state": {"method": "r²SCAN", "program": "dft", "energy_above_hull_meV_per_atom": 0, "magnetic_order": "ferromagnetic"}, "notes_on_the_results": {"notes": ["No value is given. It is a semimetal or a poor metal, with a plasma energy of 1.28 eV and 1.33 states per eV per atom in PBEsol for both spins together, whose few or slow carriers depend too much on the functional and the mesh.", "The run's numbers follow all the same. They may be far off.", "The DFT code relaxed the crystal again in PBEsol, starting from the ground state's magnetic order, where its volume is 5.5% smaller. The moments within its atoms' spheres are 23% below the ground state's, and its net moment is 2.82 μB per formula unit, against the ground state's 3.00. Linear response gave its harmonic phonons and their coupling to each spin's electrons, on a mesh that stands for a supercell 11 Å wide.", "With the spins held as they came out, the Boltzmann equation gives a perfect crystal 105 μΩ cm from phonons at 300 K, as the inverse of its mean conductivity. It is 109 in the plane of a and b, and 97.2 along c. The mean free path, weighted by the current, is 4.96 nm.", "Carriers, in PBEsol: those of the majority spin have a plasma energy of 0.92 eV and 1.06 states per eV per atom, with λ = 0.23 and λ_tr = 0.24. Those of the minority have a plasma energy of 0.89 eV and 0.27 states per eV per atom, with λ = 0.12 and λ_tr = 0.12. λ_tr counts each collision by how much it turns the current.", "By Ziman's formula, each spin's conductivity goes as its plasma energy squared over λ_tr. If only phonons scatter, and no collision flips a spin, the current's spin polarisation is then −30% in the mean over directions, and runs from −47% to −21% with the direction.", "By Drude's formula, the resistivity is scaled from the plasma energies on the Fermi surface's mesh to the converged ones. On half as many points along each axis of that mesh, it differs by up to 2%. For a spin that carries much of the current, the density of states on the mesh for the Fermi surface is 4% below the converged one, so λ is probably about as much too low. The phonons' own mesh wasn't refined. At q = (0.5, 0, 0) and q = (0.5, 0, 0.5) in the reciprocal axes of the cell that is given, where a distortion would double the primitive cell, the phonons are merely interpolated, so an instability there could be missed.", "The remaining notes are on the crystal's structure and ground state.", "Learned potentials relaxed some other structures of this formula and put them higher, and DFT didn't calculate them, so one may still be lower.", "The ground state's moments on uranium are the spins alone, without the orbital moments that spin–orbit coupling brings. The real moments on uranium, and their order, may be quite different, and in many such metals they vanish."], "on_the_method": {"known_error": "It leaves out magnons and disorder of the spins, and in our tests it gave 0.24 to 0.79 times the measured resistivities of seven magnets that are ordered at 300 K, and Fe's current a polarisation of 21%, against 77% measured in a film (arXiv:2412.20531), but no crystal in those tests has f electrons among its bands. Those runs had passed the checks that this one failed."}}, "run_times": {"this_property": ["PBEsol single point, 2 runs (5 atoms, spin-polarised): 6 s (144 k-points) and 28 s (1,352 k-points) on 4 vCPUs (Intel Xeon).", "PBEsol relaxation (5 atoms, 576 k-points, spin-polarised, 7 steps): 98 s on 4 vCPUs (Intel Xeon).", "PBEsol DFPT electron–phonon coupling with its ground state and Boltzmann resistivity (5 atoms, 486 k-points, 18-point q-mesh, 9,216-point fine k- and q-mesh, spin-polarised): 18 min on 60 vCPUs (Intel Xeon).", "Together these used 18 vCPU-hours."]}}